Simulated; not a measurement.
{"formula": "Mg8Pd2Zn", "space_group": "C2/m", "property": "surface energy and work function", "of": {"face": "(0 1 0)", "termination": "Mg8Pd2Zn, with Mg8Pd2Zn at 2.27 Å beneath it as cut"}, "method": {"name": "r²SCAN on a slab", "program": "dft", "known_error": "In our r²SCAN tests, work functions were 0.2 eV too low on average and up to 0.7 (37 faces of 16 crystals), and five elements' mean surface energies within 21% of measurement; compounds' are untested."}, "notes": ["The surface stress is rough: in our test on one face of a metal, it went from 0.8 to 1.9 N/m with the mesh and the thickness.", "The cut breaks 19.5 Mg–Mg (3.00 to 3.18 Å), 13.0 Mg–Pd (2.71 to 2.94 Å) and 4.3 Mg–Zn (2.90 Å) bonds per nm², for the two new faces together.", "The slab is bare and stoichiometric. A learned potential (PET-OMat) chose its cut and starting positions, from which r²SCAN relaxed it. A reconstruction may have been missed, and no other thickness was tried."], "structure": {"cell": {"a": 15.147, "b": 4.535, "c": 6.609, "beta": 112.72}, "sites": [["Mg", "4i", 0.11, 0, 0.4474], ["Mg", "4i", 0.1702, 0, 0.9313], ["Mg", "4i", 0.3173, 0, 0.7419], ["Mg", "4i", 0.4749, 0, 0.2457], ["Pd", "4i", 0.3144, 0, 0.3291], ["Zn", "2a", 0, 0, 0]], "relaxed_in": "r²SCAN", "starting_structure": "a calculated one from the Alexandria database", "slab": {"atoms": 55, "thickness_A": 11.3, "surface_cell": {"a": 6.61, "b": 13.99, "gamma": 86.9}}}, "values": {"surface_energy_J_per_m2": 0.95, "work_function_eV": 3.81, "tensile_surface_stress_averaged_over_directions_N_per_m": 0.2, "outer_atoms_move_out_from_slab_middle_A": {"Mg": {"least": -0.2, "greatest": 0.12}, "Pd": -0.28, "Zn": -0.15}}, "ground_state": {"method": "r²SCAN", "program": "dft", "energy_above_hull_meV_per_atom": 30, "magnetic_order": "none"}, "run_times": {"this_property": ["The learned potential PET-OMat, first guess at the structure, which DFT may not use (11 atoms): 7 s on 4 vCPUs (Intel Xeon).", "The learned potential PET-OMat, screening and relaxations of candidate slabs, 3 runs (at most 112 atoms): from 60 s (1 face) to 13 min (15 faces) on 16 vCPUs (AMD EPYC), summing to 16 min.", "r²SCAN relaxation in a fixed cell, 5 runs (cell with vacuum): from 37 s (44 atoms, 24 k-points, 4 steps) to 73 s (33 atoms, 24 k-points, 4 steps) on 16 vCPUs, summing to 4.4 min.", "r²SCAN single point, 9 runs: from 22 s (11 atoms, 1,080 k-points) to 64 s (44 atoms, 54 k-points, cell with vacuum) on 16 vCPUs (AMD EPYC), summing to 5.9 min.", "Together these used 7.0 vCPU-hours.", "These runs were for 5 cuts of its faces together."]}}